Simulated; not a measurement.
{"formula": "PbCo2Cl6", "space_group": "C2/m", "property": "band gap", "method": {"name": "HSE06, without phonons or spin–orbit coupling, but for the values that name the coupling", "program": "dft", "known_error": "In our tests on 44 magnetic insulators of 3d metals, HSE06 missed the measured gap, mostly an edge of absorption, by 0.7 eV on average, and was usually too wide."}, "notes": ["Whether the gap is direct is judged in the zone of the magnetic cell, which is twice as large as the crystal's primitive cell and folds its bands.", "Excitations within a partly filled d shell can absorb light far below this gap.", "That is with the moments along c, and is only an estimate, since a magnet's band edges may be other states in the two methods.", "The remaining notes are on the crystal's structure and ground state.", "r²SCAN+U+rVV10 can choose the wrong magnetic order, or give one to a crystal that really has none."], "values": {"band_gap_eV": 3.9, "gap_type": "indirect", "least_direct_gap_eV": 3.99, "band_gap_with_spin_orbit_eV": 3.75, "sizes_of_the_largest_moments_within_atomic_spheres_μB": {"Co": 2.6}}, "structure": {"cell": {"a": 12.714, "b": 3.894, "c": 9.991, "beta": 91.47}, "sites": [["Pb", "2a", 0, 0, 0], ["Co", "4i", 0.271, 0, 0.2935], ["Cl", "4i", 0.0959, 0, 0.2596], ["Cl", "4i", 0.1693, 0, 0.6068], ["Cl", "4i", 0.3475, 0, 0.084]], "relaxed_in": "r²SCAN+U+rVV10 (U = 2.3 eV on Co)", "starting_structure": "a calculated one from the Alexandria database"}, "ground_state": {"method": "r²SCAN+U+rVV10", "program": "dft", "energy_above_hull_meV_per_atom": 115, "band_gap_eV": 3.07, "band_gap_with_spin_orbit_eV": 2.93, "magnetic_order": "antiferromagnetic"}, "notes_on_the_results": {"notes": ["The gap with spin–orbit coupling is HSE06's, less the 0.15 eV that the coupling takes from the gap in r²SCAN+U+rVV10 on this structure."]}, "run_times": {"this_property": ["HSE06 single point with band energies (18 atoms, 12 k-points, bands at 8 k-points, spin-polarised): 2.2 min on 16 vCPUs (Intel Xeon)."]}}